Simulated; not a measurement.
{"formula": "BiPoCl", "space_group": "P3m1", "property": "refractive index and optical absorption", "method": {"name": "r²SCAN+rVV10 by independent particles, moved to HSE06's gap, without excitons, local fields, phonons or spin–orbit coupling", "program": "dft", "known_error": "In our test on PbTe, whose gap spin–orbit coupling nearly closes, this method falsely made it a solar cell of 28% efficiency."}, "notes": ["Local fields would lower the index and the absorption most for light polarised perpendicular to its layers. In our tests on four layered semiconductors, that index less the one within the layers was 0.2 to 0.6 too high, so a large birefringence may be half the real one, and a small one many times too small or of the wrong sign. If p, d or f levels of Bi and Po form a band edge, spin–orbit coupling mixes them, which can shrink the spread between polarisations.", "The onsets share the error of HSE06's gap. In our tests on 56 compounds of Tl, Pb or Bi, HSE06 without spin–orbit coupling missed the measured gap by 0.5 eV on average, and was usually too wide.", "The remaining notes are on the crystal's structure and ground state.", "Nearly all the compounds of Po from which the hull is built are copies of like elements' compounds, so a missing competing phase is likelier than usual.", "Without spin–orbit coupling, the gap in r²SCAN+rVV10 of a compound of Pb, Bi or Po can be far wider than the real one, as it is in PbTe and Bi₂Te₃.", "With spin–orbit coupling a gap in r²SCAN+rVV10 is usually too narrow, so it needn't be nearer the real one than the gap without."], "caution": "Some of these results are doubtful; see the notes after them.", "structure": {"cell": {"a": 4.312, "c": 6.252}, "sites": [["Bi", "1a", 0, 0, 0], ["Po", "1b", "1/3", "2/3", 0.2906], ["Cl", "1c", "2/3", "1/3", 0.7259]], "relaxed_in": "r²SCAN+rVV10", "starting_structure": "a guess, made by putting other elements into another crystal's structure, with its cell estimated from like compounds, by learned potentials and a fit to DFT's volumes"}, "values": {"refractive_index_at_long_wavelengths": 3.26, "electronic_permittivity": 10.6, "refractive_index_at_589_nm": 4.08, "refractive_index_at_589_nm_by_polarisation": {"across c": 4.32, "along c": 3.54}, "birefringence_at_long_wavelengths": 0.371, "birefringence_at_589_nm": 0.78, "abbe_number": null, "onset_of_direct_absorption_at_1_per_μm_eV": 1.66, "onset_above_band_gap_eV": 0.32, "onset_of_direct_absorption_at_10_per_μm_eV": 2.23, "direct_absorption_at_589_nm_per_μm": 6.9, "efficiency_of_an_ideal_solar_cell_0.5_μm_thick_by_direct_absorption_percent": 25.9}, "ground_state": {"method": "r²SCAN+rVV10", "program": "dft", "energy_above_hull_meV_per_atom": 0, "magnetic_order": "none"}, "notes_on_the_results": {"notes": ["Spin–orbit coupling takes much of HSE06's gap, so this spectrum, which lacks it, may be far from the real one.", "Every transition is moved up by 0.27 eV, which makes the least direct gap 1.34 eV, as in HSE06. That is also its band gap.", "The transition across r²SCAN+rVV10's least direct gap, at A, is allowed: its Kane energy 2|p|²/m is 1.04 eV, as a mean over polarisations (0.00 across c and 3.1 along c).", "Direct absorption that is under 1 per μm, but can still matter in a thick piece, begins at the least direct gap of 1.34 eV.", "Some polarisation reaches 1 per μm at 1.48 eV, and at 1.67 eV all of them do, a spread of 0.19 eV. By axis, it is first reached at 1.67 eV across c and 1.48 eV along c.", "Up to 8 eV, the mean ε₂, smoothed by 0.1 eV, has a peak of 19 at 3.5 eV.", "Light of 589 nm lies above the direct gap, so the index there is the real part of a complex one, which we haven't tested and which can change fast with the wavelength. The mean index rises by 0.5191 from 656 to 486 nm, for an Abbe number of 5.9, which doesn't count, since the crystal absorbs at or near those wavelengths.", "Sunlight (AM1.5G) offers 34.9 mA/cm² above the band gap of 1.34 eV, of which a film 500 nm thick on a mirror, with no reflection at its front, absorbs 27.0. With only the radiative loss of a perfect absorber with that gap, a film's efficiency would be 25.9%.", "Spin–orbit coupling, which is left out, leaves little or no band gap, and may move the onsets too. The absorption at 589 nm could then be much stronger. A solar cell's efficiency could be far from this one."]}, "run_times": {"this_property": ["HSE06 single point with band energies (3 atoms, 240 k-points, bands at 1 k-point): 19 s on 16 vCPUs (AMD EPYC).", "r²SCAN+rVV10 single point with independent-particle optics, 2 runs (3 atoms, 240 k-points): 11 s (1 k-point for the optics, 6 empty bands) and 52 s (19 empty bands, k·p interpolation between the k-points) on 4 vCPUs (AMD EPYC).", "Together these used 9.3 vCPU-minutes."]}}